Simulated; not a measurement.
{"formula": "Cr2Pd8As", "space_group": "Immm", "property": "magnetic ground state among collinear orders", "method": {"name": "r²SCAN", "program": "dft", "known_error": "On metals of V to Ni other than oxides and halides in our tests, it told rightly whether a magnet has a net moment or is an antiferromagnet in 82 of 96, made strong magnets' net moments 14% too large on average, and gave moments to 13 of 22 that have no magnetic order. Its competing phases and elements may have used any of our builds. Put on one zero, their energies agreed within 0.13 meV per atom in nine of ten, but about one magnetic run in fifty ended in another state."}, "notes": ["The moments are spins alone, and a site's is that within a sphere whose radius is about 0.4 of its atom's shortest bond.", "A label such as Pd1 counts that element's sites, in the structure's order.", "r²SCAN puts the magnetic metals Cr, Fe and Co too low in energy beside many of their compounds, so one that has been made can seem unstable, most of all where that element is among its competing phases.", "Plain r²SCAN's moments in the antiferromagnetic metals that we tested were about right where the measured ones are large, but 1 to 2 μB too high where those are about 2 μB or less. Plain r²SCAN also gives moments, small or large, to many metals that have no magnetic order."], "caution": "Some of these results are doubtful; see the notes after them.", "values": {"magnetic_order": "antiferromagnetic", "kind_of_order_is_decided_in_this_method": true, "net_moment_μB_per_formula_unit": 0.0, "site_moments_μB": {"Cr": [3.43, -3.43], "Pd1": [0.03, -0.03], "Pd2": [0.06, -0.06]}, "list_of_orders": [{"order": "the ground state's order (spins opposed in all of the Cr–Cr pairs at 3.95 Å, none at 5.13 Å and none at 5.64 Å)", "energy_meV_per_magnetic_atom": -114}, {"order": "spins opposed in half of the Cr–Cr pairs at 3.95 Å, all at 5.13 Å and none at 5.64 Å", "energy_meV_per_magnetic_atom": -95}, {"order": "spins opposed in half of the Cr–Cr pairs at 3.95 Å, none at 5.13 Å and none at 5.64 Å", "energy_meV_per_magnetic_atom": -91}, {"order": "spins opposed in all of the Cr–Cr pairs at 3.95 Å, all at 5.13 Å and none at 5.64 Å", "energy_meV_per_magnetic_atom": -81}, {"order": "parallel spins", "energy_meV_per_magnetic_atom": 0}]}, "structure": {"cell": {"a": 4.48, "b": 5.638, "c": 13.397}, "sites": [["Cr", "4i", 0, 0, 0.1889], ["Pd", "4g", 0, 0.2453, 0], ["Pd", "4j", 0.5, 0, 0.3149], ["Pd", "8l", 0, 0.2612, 0.3615], ["As", "2c", 0.5, 0.5, 0]], "relaxed_in": "r²SCAN", "starting_structure": "a calculated one from the Alexandria database"}, "ground_state": {"method": "r²SCAN", "program": "dft", "energy_above_hull_meV_per_atom": 69}, "notes_on_the_results": {"notes": ["By their coarse meshes of k-points, the list's energies can be several meV off.", "Spins are opposed in all of the Cr–Cr pairs at 3.96 Å and in none at 4.48 Å. The spins form alternating (010) layers, 2.8 Å apart.", "This is the lowest state found from ten collinear starts. The list's distances and energies, per Cr, are from rougher runs with fewer k-points, on the structure relaxed from parallel spins. With the two compared states relaxed and with the full k-points, this state lies 119 meV per Cr below parallel spins. The list leaves out further states, from −74 up."]}}